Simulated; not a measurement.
{"fragment": "H", "formula": "H", "face": "Mo₅Si₃(110)", "about": "Part of a network of reactions for the thermal atomic layer deposition of Mo5Si3 on itself. The slab was cut from the crystal at rev-vdW-DF2's lattice (a = 9.661, c = 4.905 Å), and is 6.8 Å thick, with its lowest 39% of atoms held and Si outermost. In rev-vdW-DF2 it had the lowest surface energy of 18 endings of 3 low-index faces that aren't polar, each in its smallest cell, at chemical potentials midway between those of the film's equilibria with its two neighbouring solids. In rev-vdW-DF2's tests of this slab with Cl, CO and an adatom, a finer k-mesh than the energies' moved an energy of adsorption by up to 0.01 eV (0.7%), a wider cell (where the site was the same) by 0.010 eV (0.5%), and more held layers by 0.11 eV (5.8%), where the percentages are of those energies' mean size.", "method": "Plane-wave PAW DFT. rev-vdW-DF2 made the structures and vibrations, from starts that learned potentials proposed, and r²SCAN+rVV10, optB88-vdW and RPBE are single points on those structures. optB88-vdW is close kin to rev-vdW-DF2, so their agreement shows little, and RPBE has no dispersion, so it binds large fragments too weakly. A star marks what is adsorbed. Each fragment is alone in its cell on a clean face, where a film that grows is crowded and rough. Energies are electronic, with no zero-point energy unless they say so. The slab is Mo30Si24, with its lowest 21 atoms held, in a cell of 1.01 nm² by 22.5 Å, with a dipole correction. Its k-mesh is 2×2 shifted for structures and 3×3 for energies, which are extrapolated from a Gaussian smearing of 0.2 eV. Each energy had a search for lower electronic states. rev-vdW-DF2's also tested for a magnet, and the other methods have spin only where it found one. Free molecules and solids were relaxed in rev-vdW-DF2 too, in cells and meshes of their own, and each method has one cutoff for them and the slab. Atoms count as bonded within 1.22 times the sum of their covalent radii plus 0.1 Å, and hollows of different stacking aren't told apart. Wavenumbers are with the slab held still, so by the reduced mass the stretch of a bond to one of its atoms is too low, by up to about half where that atom is much the lighter.", "search": "The learned potential PET-MAD relaxed 32 starts, which were made by docking it at random sites. Another learned potential relaxed 48 more starts. DFT relaxed 2 of the proposed structures.", "known_errors": ["Against 9 binding energies of H, O and small molecules on Ru, Rh and Ir, derived from measurements, the mean absolute error was 0.33 eV (29% of the mean size) in rev-vdW-DF2, 0.49 (43%) in r²SCAN+rVV10, 0.33 (29%) in optB88-vdW and 0.29 (25%) in RPBE. In rev-vdW-DF2, all of them were too strong. RPBE's error is mostly that of NH₃ and two alkanes, which it binds too weakly or not at all. In rev-vdW-DF2, 7 differences between them of over 0.2 eV (0.61 on average) were 25% off, and 100% had the right sign. So rev-vdW-DF2 missed our pass mark (0.2 eV and 25%, with differences under 50% off and 85% right in sign). Trends between faces are barely tested. No measured case had a halogen, a precursor or a large ligand, or was on Mo or a compound.", "A random 75 early fragments were searched again, about three times as hard and from another seed. In rev-vdW-DF2 that found a state over 0.1 eV lower (3% of a mean formation energy) in 6 of them, by at most 0.8 eV. The larger ones among them had had about 50 to 65 starts on PET-MAD, where later ones have 112."], "formation_energy_eV": {"reaction": "0.5 H2(g) → H*", "rev-vdW-DF2": -0.54, "r²SCAN+rVV10": -0.61, "optB88-vdW": -0.52, "RPBE": -0.42, "range": "0.19 eV, 36% of their mean size (0.09 eV without RPBE)", "signs": "agree"}, "in_rev-vdW-DF2": {"bonded": "H to 2 Mo", "bonds_to_the_slab_Å": {"H1–Mo(s)": [1.88, 1.88]}, "bader_charge_e": -0.38, "work_function_eV": {"clean": 4.92, "with_it": 4.91}, "d_band_centre_of_the_bonded_atoms_when_clean_eV": -0.32, "largest_move_of_a_slab_atom_Å": 0.11, "wavenumbers_cm-1": "503 1120 1323", "poses_and_their_eV_above_it_on_the_structures_mesh": [["H to 2 Mo", 0.0], ["H to 1 Si", 0.42]], "structure_Å": "H1 0.00 0.00 0.44; Mo(s) 0.89 0.95 -0.92; Mo(s) -0.88 -0.95 -0.92"}, "run_times": ["a search for a fragment's poses with the learned potential PET-MAD (55 atoms): 64 s on 16 vCPUs (AMD EPYC).", "relaxations with a learned potential, and not DFT (55 atoms): 5 s on one shared H100.", "rev-vdW-DF2 relaxation of a slab, 3 runs (54 to 55 atoms): 20 to 58 s each on 16 vCPUs (AMD EPYC, Intel Xeon).", "rev-vdW-DF2 single point on a slab, with a search for lower electronic states, 3 runs (54 to 55 atoms): 14 to 176 s each on 16 vCPUs (AMD EPYC, Intel Xeon).", "r²SCAN+rVV10 single point on a slab, with a search for lower electronic states, 2 runs (54 to 55 atoms): 95 to 105 s each on 16 vCPUs (AMD EPYC, Intel Xeon).", "optB88-vdW single point on a slab, with a search for lower electronic states, 2 runs (54 to 55 atoms): 19 to 23 s each on 16 vCPUs (AMD EPYC).", "RPBE single point on a slab, with a search for lower electronic states, 2 runs (54 to 55 atoms): 16 to 101 s each on 16 vCPUs (AMD EPYC, Intel Xeon).", "rev-vdW-DF2 force constants of an adsorbate by finite differences in the DFT code (55 atoms): 112 s on 16 vCPUs (Intel Xeon)."]}